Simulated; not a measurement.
{"formula": "Na2BaU2S7", "space_group": "I4/mmm", "property": "effective masses", "method": {"name": "r²SCAN+rVV10 without spin–orbit coupling or phonons, as the bare bands' conductivity masses, averaged over each edge's carriers at 300 K", "program": "The DFT code and BoltzTraP2 26.3.1"}, "notes": ["A carrier's mass is the harmonic mean over directions.", "The distance to the next band is the least at one k-point, among the states within 0.1 eV of the edge.", "Spin–orbit coupling splits a degenerate valence top, and can make the holes' density-of-states mass lighter.", "The moments are held in their order, which a real crystal may have lost at 300 K. Another order, even of nearly the same energy, can halve or double a heavy mass.", "Values are capped at 50 mₑ. A heavier mass is only rough, and the interpolation's noise can make it far too light.", "In reality an actinide's 5f bands are much changed by spin–orbit coupling and by correlation, which are left out, so the figures for any edge that is made of them are only a rough guide.", "The remaining notes are on the crystal's structure and ground state.", "A partly filled 5f shell has several states in r²SCAN, and a calculation can end in one that is up to 0.1 eV per atom above the lowest, with another gap and another ranking of the magnetic orders.", "The ground state's moments on uranium are the spins alone, without the orbital moments that spin–orbit coupling brings. The real moments on uranium, and their order, may be quite different, or they may vanish.", "r²SCAN puts the filled 5f levels of uranium too high and the empty ones too low, so the real gap may be much wider than r²SCAN's.", "With spin–orbit coupling a gap in r²SCAN+rVV10 is usually too narrow, so it needn't be nearer the real one than the gap without.", "r²SCAN+rVV10 can choose the wrong magnetic order, or give one to a crystal that really has none."], "caution": "Some of these results are doubtful; see the notes after them.", "structure": {"cell": {"a": 5.265, "c": 22.601}, "sites": [["Na", "4d", 0, 0.5, 0.25], ["Ba", "2a", 0, 0, 0], ["U", "4e", 0, 0, 0.3859], ["S", "2b", 0, 0, 0.5], ["S", "4e", 0, 0, 0.2764], ["S", "8g", 0, 0.5, 0.104]], "relaxed_in": "r²SCAN+rVV10", "starting_structure": "a calculated one from the Alexandria database"}, "values": {"electron_mass_mₑ": 7.6, "electron_masses_by_direction_mₑ": {"in the ab plane": 5.2, "along c": "over 50"}, "electron_density_of_states_mass_mₑ": 15, "effective_density_of_conduction_states_at_300_K_per_cm3": 1.5e+21, "distance_to_the_next_conduction_band_of_its_spin_eV": 0.0, "hole_mass_mₑ": "over 50", "hole_masses_by_direction_mₑ": {"in the ab plane": "over 50", "along c": "over 50"}, "hole_density_of_states_mass_mₑ": 31, "effective_density_of_valence_states_at_300_K_per_cm3": 4.4e+21, "distance_to_the_next_valence_band_of_its_spin_eV": 0.0}, "ground_state": {"method": "r²SCAN+rVV10", "program": "dft", "energy_above_hull_meV_per_atom": 70, "magnetic_order": "antiferromagnetic"}, "notes_on_the_results": {"notes": ["Electrons: 5.19 mₑ in the ab plane and 150 along c, with a harmonic mean of 7.65. Their density-of-states mass, with all bands and valleys, is 15.3 mₑ. At the edge's own wavevector, the next band of its spin lies 0.06 eV higher. Among the states within 0.1 eV of the edge, that vertical distance falls to zero.", "Holes: 56 mₑ in the ab plane and 290 along c, with a harmonic mean of 76. Their density-of-states mass, with all bands and valleys, is 31.5 mₑ. Two bands of one spin meet at the edge, to within 5 meV.", "The magnetic cell is twice as large as the crystal's primitive cell. That folds the bands, so the next band can be the same one, brought from another wavevector."], "on_the_method": {"known_error": "We have no test on magnets or on bands as narrow as its electrons' and holes', whose masses depend strongly on the functional, and whose real carriers often hop as small polarons."}}, "run_times": {"this_property": ["r²SCAN+rVV10 single point with band energies, 7 runs (24 atoms, 75 k-points, spin-polarised): from 24 s (bands at 2 k-points) to 2.5 min (bands at 320 k-points) on 16 vCPUs (Intel Xeon), summing to 11 min.", "BoltzTraP2, band interpolation and Boltzmann transport (24 atoms, 32 bands, 520 irreducible k-points): 24 s on 4 vCPUs (AMD EPYC).", "Together these used 2.9 vCPU-hours."]}}